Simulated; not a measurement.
{"series": "Lone atoms going under IrAl(110)", "what_changes": "the guest", "about": "These values are gathered from the members' own records, and the series may have further members that aren't given here. A pair of members is compared in the methods that have both. The methods disagree on it if two put it in opposite orders, each by more than any stated margin, and it's otherwise too close to tell if one is within that margin. Signs are counted likewise. A percentage is null where the mean size is within the margin. Agreement between methods doesn't show that they're right.", "quantities": [{"quantity": "the shallow state's energy over that on the face, in eV", "methods_and_checks": ["Plane-wave PAW DFT in VASP 6.6.1, with its usual datasets at 450 eV. rev-vdW-DF2 made the structures, from the proposals of the learned potential PET-MAD. RPBE, BEEF-vdW and r²SCAN+rVV10 are single points on those, with all lengths scaled to each one's own lattice. The face is an ideal one, in a small cell with no other defect, and energies are electronic unless they say otherwise. The shallow zone is the first 2 to 3 Å under the face, and the deep one the next as many. The values are for one atom going under, while any others stay on the face. Our check against measurements, mostly quoted ones, had only lone atoms in pure metals, with no halogen and only two on a lattice site. It added the interstitials' zero-point energies. For the deepest H's energy against the enthalpy of solution in the bulk, in 14 cases (H), rev-vdW-DF2 was off by a mean 0.11 eV (24% of their mean size), and by 21% in the changes between them, which met our mark. The first figure is 42% in RPBE, 52% in BEEF-vdW and 23% in r²SCAN+rVV10. For the face's state against the deepest, beside the enthalpy of segregation, in 15 cases (C, S, Si and H), rev-vdW-DF2 was off by a mean 0.29 eV (23% of their mean size), and by 56% in the changes between them, which missed our mark. The first figure is 25% in RPBE, 25% in BEEF-vdW and 30% in r²SCAN+rVV10. Those on a lattice site were off by 0.70 eV (50%) and 0.75 eV (79%), against measurements that we had marked beforehand as weak. For the barriers against measured ones, most of which are of diffusion in the bulk and were set beside the inner hop's, in 15 cases (C, H, N and O), rev-vdW-DF2 was off by a mean 0.24 eV (18% of their mean size), and by 34% in the changes between them, which missed our mark. The first figure is 17% in RPBE, 19% in BEEF-vdW and 19% in r²SCAN+rVV10."], "members": [{"member": "H", "rev-vdW-DF2": 1.38, "RPBE": 1.41, "BEEF-vdW": 1.43, "r²SCAN+rVV10": 1.53}, {"member": "N", "note": "The deep state has a whole plane of the film shifted sideways by 0.3 Å, so its energy may depend on the slab's size.", "rev-vdW-DF2": 1.96, "RPBE": 2.14, "BEEF-vdW": 2.15, "r²SCAN+rVV10": 2.25}, {"member": "O", "note": "The deep state has a whole plane of the film shifted sideways by 0.3 Å, so its energy may depend on the slab's size. The top before the deep state has a whole plane of the film shifted sideways by 0.3 Å, so its energy may depend on the slab's size.", "rev-vdW-DF2": 3.39, "RPBE": 3.56, "BEEF-vdW": 3.54, "r²SCAN+rVV10": 3.78}], "agreement": {"margin": 0.05, "all methods": {"on_each_member's_sign": {"agree": 3, "disagree": 0}, "on_each_pair's_order": {"agree": 3, "disagree": 0}}, "RPBE against rev-vdW-DF2": {"on_each_member's_sign": {"agree": 3, "disagree": 0}, "on_each_pair's_order": {"agree": 3, "disagree": 0}, "mean_difference": 0.127, "mean_absolute_difference_as_percent_of_the_mean_size": 5.6, "mean_absolute_difference_in_changes_between_members_as_percent_of_their_mean_size": 7.5}, "BEEF-vdW against rev-vdW-DF2": {"on_each_member's_sign": {"agree": 3, "disagree": 0}, "on_each_pair's_order": {"agree": 3, "disagree": 0}, "mean_difference": 0.13, "mean_absolute_difference_as_percent_of_the_mean_size": 5.8, "mean_absolute_difference_in_changes_between_members_as_percent_of_their_mean_size": 7.0}, "r²SCAN+rVV10 against rev-vdW-DF2": {"on_each_member's_sign": {"agree": 3, "disagree": 0}, "on_each_pair's_order": {"agree": 3, "disagree": 0}, "mean_difference": 0.277, "mean_absolute_difference_as_percent_of_the_mean_size": 12.3, "mean_absolute_difference_in_changes_between_members_as_percent_of_their_mean_size": 11.9}}}, {"quantity": "the deep state's energy over that on the face, in eV", "methods_and_checks": ["Plane-wave PAW DFT in VASP 6.6.1, with its usual datasets at 450 eV. rev-vdW-DF2 made the structures, from the proposals of the learned potential PET-MAD. RPBE, BEEF-vdW and r²SCAN+rVV10 are single points on those, with all lengths scaled to each one's own lattice. The face is an ideal one, in a small cell with no other defect, and energies are electronic unless they say otherwise. The shallow zone is the first 2 to 3 Å under the face, and the deep one the next as many. The values are for one atom going under, while any others stay on the face. Our check against measurements, mostly quoted ones, had only lone atoms in pure metals, with no halogen and only two on a lattice site. It added the interstitials' zero-point energies. For the deepest H's energy against the enthalpy of solution in the bulk, in 14 cases (H), rev-vdW-DF2 was off by a mean 0.11 eV (24% of their mean size), and by 21% in the changes between them, which met our mark. The first figure is 42% in RPBE, 52% in BEEF-vdW and 23% in r²SCAN+rVV10. For the face's state against the deepest, beside the enthalpy of segregation, in 15 cases (C, S, Si and H), rev-vdW-DF2 was off by a mean 0.29 eV (23% of their mean size), and by 56% in the changes between them, which missed our mark. The first figure is 25% in RPBE, 25% in BEEF-vdW and 30% in r²SCAN+rVV10. Those on a lattice site were off by 0.70 eV (50%) and 0.75 eV (79%), against measurements that we had marked beforehand as weak. For the barriers against measured ones, most of which are of diffusion in the bulk and were set beside the inner hop's, in 15 cases (C, H, N and O), rev-vdW-DF2 was off by a mean 0.24 eV (18% of their mean size), and by 34% in the changes between them, which missed our mark. The first figure is 17% in RPBE, 19% in BEEF-vdW and 19% in r²SCAN+rVV10."], "members": [{"member": "H", "rev-vdW-DF2": 1.89, "RPBE": 1.86, "BEEF-vdW": 1.9, "r²SCAN+rVV10": 2.08}, {"member": "N", "note": "The deep state has a whole plane of the film shifted sideways by 0.3 Å, so its energy may depend on the slab's size.", "rev-vdW-DF2": 2.82, "RPBE": 2.88, "BEEF-vdW": 2.92, "r²SCAN+rVV10": 3.27}, {"member": "O", "note": "The deep state has a whole plane of the film shifted sideways by 0.3 Å, so its energy may depend on the slab's size. The top before the deep state has a whole plane of the film shifted sideways by 0.3 Å, so its energy may depend on the slab's size.", "rev-vdW-DF2": 3.59, "RPBE": 3.74, "BEEF-vdW": 3.75, "r²SCAN+rVV10": 3.96}, {"member": "F", "note": "The state on the face has an imaginary mode, of 108i cm⁻¹, so a lower structure may lie near. The shallow state has a whole plane of the film shifted sideways by 0.3 Å, so its energy may depend on the slab's size.", "rev-vdW-DF2": 5.28, "RPBE": 5.55, "BEEF-vdW": 5.52, "r²SCAN+rVV10": 5.59}, {"member": "P", "note": "The deep state has a whole plane of the film shifted sideways by 0.4 Å, so its energy may depend on the slab's size. The deep state isn't the lowest that was found. A structure with one of the film's atoms moved by over 1.5 Å lies 0.49 eV lower, in rev-vdW-DF2 on the structures' mesh, and such structures weren't sought for themselves. The top before the deep state has a whole plane of the film shifted sideways by 0.4 Å, so its energy may depend on the slab's size. The top before the deep state may be too high, as another route couldn't be settled in DFT. Its proposed saddle didn't converge. The top before the deep state has a minimum on its inner side that lies 0.11 eV under that side's state, so the barrier from there is that much higher. The top before the deep state is mainly a motion of other atoms than the one that goes in, so its prefactors are rough.", "rev-vdW-DF2": 5.97, "RPBE": 5.9, "BEEF-vdW": 5.88, "r²SCAN+rVV10": 6.77}, {"member": "S", "note": "The deep state has a whole plane of the film shifted sideways by 0.4 Å, so its energy may depend on the slab's size.", "rev-vdW-DF2": 6.76, "RPBE": 6.76, "BEEF-vdW": 6.79, "r²SCAN+rVV10": 7.53}, {"member": "Cl", "note": "The deep state has a whole plane of the film shifted sideways by 0.3 Å, so its energy may depend on the slab's size.", "rev-vdW-DF2": 8.59, "RPBE": 8.67, "BEEF-vdW": 8.76, "r²SCAN+rVV10": 9.49}], "agreement": {"margin": 0.05, "all methods": {"on_each_member's_sign": {"agree": 7, "disagree": 0}, "on_each_pair's_order": {"agree": 21, "disagree": 0}}, "RPBE against rev-vdW-DF2": {"on_each_member's_sign": {"agree": 7, "disagree": 0}, "on_each_pair's_order": {"agree": 21, "disagree": 0}, "mean_difference": 0.0657, "mean_absolute_difference_as_percent_of_the_mean_size": 1.9, "mean_absolute_difference_in_changes_between_members_as_percent_of_their_mean_size": 4.8}, "BEEF-vdW against rev-vdW-DF2": {"on_each_member's_sign": {"agree": 7, "disagree": 0}, "on_each_pair's_order": {"agree": 21, "disagree": 0}, "mean_difference": 0.0886, "mean_absolute_difference_as_percent_of_the_mean_size": 2.3, "mean_absolute_difference_in_changes_between_members_as_percent_of_their_mean_size": 4.7}, "r²SCAN+rVV10 against rev-vdW-DF2": {"on_each_member's_sign": {"agree": 7, "disagree": 0}, "on_each_pair's_order": {"agree": 21, "disagree": 0}, "mean_difference": 0.541, "mean_absolute_difference_as_percent_of_the_mean_size": 10.9, "mean_absolute_difference_in_changes_between_members_as_percent_of_their_mean_size": 11.6}}}, {"quantity": "the barrier from the shallow state to the deep state, in eV", "methods_and_checks": ["Plane-wave PAW DFT in VASP 6.6.1, with its usual datasets at 450 eV. rev-vdW-DF2 made the structures, from the proposals of the learned potential PET-MAD. RPBE, BEEF-vdW and r²SCAN+rVV10 are single points on those, with all lengths scaled to each one's own lattice. The face is an ideal one, in a small cell with no other defect, and energies are electronic unless they say otherwise. The shallow zone is the first 2 to 3 Å under the face, and the deep one the next as many. The values are for one atom going under, while any others stay on the face. Our check against measurements, mostly quoted ones, had only lone atoms in pure metals, with no halogen and only two on a lattice site. It added the interstitials' zero-point energies. For the deepest H's energy against the enthalpy of solution in the bulk, in 14 cases (H), rev-vdW-DF2 was off by a mean 0.11 eV (24% of their mean size), and by 21% in the changes between them, which met our mark. The first figure is 42% in RPBE, 52% in BEEF-vdW and 23% in r²SCAN+rVV10. For the face's state against the deepest, beside the enthalpy of segregation, in 15 cases (C, S, Si and H), rev-vdW-DF2 was off by a mean 0.29 eV (23% of their mean size), and by 56% in the changes between them, which missed our mark. The first figure is 25% in RPBE, 25% in BEEF-vdW and 30% in r²SCAN+rVV10. Those on a lattice site were off by 0.70 eV (50%) and 0.75 eV (79%), against measurements that we had marked beforehand as weak. For the barriers against measured ones, most of which are of diffusion in the bulk and were set beside the inner hop's, in 15 cases (C, H, N and O), rev-vdW-DF2 was off by a mean 0.24 eV (18% of their mean size), and by 34% in the changes between them, which missed our mark. The first figure is 17% in RPBE, 19% in BEEF-vdW and 19% in r²SCAN+rVV10."], "members": [{"member": "H", "rev-vdW-DF2": 0.81, "RPBE": 0.76, "BEEF-vdW": 0.75, "r²SCAN+rVV10": 0.84}, {"member": "N", "note": "The deep state has a whole plane of the film shifted sideways by 0.3 Å, so its energy may depend on the slab's size.", "rev-vdW-DF2": 1.18, "RPBE": 1.08, "BEEF-vdW": 1.09, "r²SCAN+rVV10": 1.32}, {"member": "O", "note": "The deep state has a whole plane of the film shifted sideways by 0.3 Å, so its energy may depend on the slab's size. The top before the deep state has a whole plane of the film shifted sideways by 0.3 Å, so its energy may depend on the slab's size.", "rev-vdW-DF2": 0.81, "RPBE": 0.77, "BEEF-vdW": 0.74, "r²SCAN+rVV10": 0.89}], "agreement": {"margin": 0.05, "all methods": {"on_each_member's_sign": {"agree": 3, "disagree": 0}, "on_each_pair's_order": {"agree": 2, "disagree": 0, "too_close_to_tell": 1}}, "RPBE against rev-vdW-DF2": {"on_each_member's_sign": {"agree": 3, "disagree": 0}, "on_each_pair's_order": {"agree": 2, "disagree": 0, "too_close_to_tell": 1}, "mean_difference": -0.0633, "mean_absolute_difference_as_percent_of_the_mean_size": 6.8, "mean_absolute_difference_in_changes_between_members_as_percent_of_their_mean_size": 16.2}, "BEEF-vdW against rev-vdW-DF2": {"on_each_member's_sign": {"agree": 3, "disagree": 0}, "on_each_pair's_order": {"agree": 2, "disagree": 0, "too_close_to_tell": 1}, "mean_difference": -0.0733, "mean_absolute_difference_as_percent_of_the_mean_size": 7.9, "mean_absolute_difference_in_changes_between_members_as_percent_of_their_mean_size": 8.1}, "r²SCAN+rVV10 against rev-vdW-DF2": {"on_each_member's_sign": {"agree": 3, "disagree": 0}, "on_each_pair's_order": {"agree": 2, "disagree": 0, "too_close_to_tell": 1}, "mean_difference": 0.0833, "mean_absolute_difference_as_percent_of_the_mean_size": 8.9, "mean_absolute_difference_in_changes_between_members_as_percent_of_their_mean_size": 29.7}}}, {"quantity": "the barrier from the face to the shallow state, in eV", "methods_and_checks": ["Plane-wave PAW DFT in VASP 6.6.1, with its usual datasets at 450 eV. rev-vdW-DF2 made the structures, from the proposals of the learned potential PET-MAD. RPBE, BEEF-vdW and r²SCAN+rVV10 are single points on those, with all lengths scaled to each one's own lattice. The face is an ideal one, in a small cell with no other defect, and energies are electronic unless they say otherwise. The shallow zone is the first 2 to 3 Å under the face, and the deep one the next as many. The values are for one atom going under, while any others stay on the face. Our check against measurements, mostly quoted ones, had only lone atoms in pure metals, with no halogen and only two on a lattice site. It added the interstitials' zero-point energies. For the deepest H's energy against the enthalpy of solution in the bulk, in 14 cases (H), rev-vdW-DF2 was off by a mean 0.11 eV (24% of their mean size), and by 21% in the changes between them, which met our mark. The first figure is 42% in RPBE, 52% in BEEF-vdW and 23% in r²SCAN+rVV10. For the face's state against the deepest, beside the enthalpy of segregation, in 15 cases (C, S, Si and H), rev-vdW-DF2 was off by a mean 0.29 eV (23% of their mean size), and by 56% in the changes between them, which missed our mark. The first figure is 25% in RPBE, 25% in BEEF-vdW and 30% in r²SCAN+rVV10. Those on a lattice site were off by 0.70 eV (50%) and 0.75 eV (79%), against measurements that we had marked beforehand as weak. For the barriers against measured ones, most of which are of diffusion in the bulk and were set beside the inner hop's, in 15 cases (C, H, N and O), rev-vdW-DF2 was off by a mean 0.24 eV (18% of their mean size), and by 34% in the changes between them, which missed our mark. The first figure is 17% in RPBE, 19% in BEEF-vdW and 19% in r²SCAN+rVV10."], "members": [{"member": "N", "note": "The deep state has a whole plane of the film shifted sideways by 0.3 Å, so its energy may depend on the slab's size.", "rev-vdW-DF2": 2.07, "RPBE": 2.19, "BEEF-vdW": 2.24, "r²SCAN+rVV10": 2.43}, {"member": "O", "note": "The deep state has a whole plane of the film shifted sideways by 0.3 Å, so its energy may depend on the slab's size. The top before the deep state has a whole plane of the film shifted sideways by 0.3 Å, so its energy may depend on the slab's size.", "rev-vdW-DF2": 3.54, "RPBE": 3.73, "BEEF-vdW": 3.65, "r²SCAN+rVV10": 3.91}], "agreement": {"margin": 0.05, "all methods": {"on_each_member's_sign": {"agree": 2, "disagree": 0}, "on_each_pair's_order": {"agree": 1, "disagree": 0}}, "RPBE against rev-vdW-DF2": {"on_each_member's_sign": {"agree": 2, "disagree": 0}, "on_each_pair's_order": {"agree": 1, "disagree": 0}, "mean_difference": 0.155, "mean_absolute_difference_as_percent_of_the_mean_size": 5.5, "mean_absolute_difference_in_changes_between_members_as_percent_of_their_mean_size": 4.8}, "BEEF-vdW against rev-vdW-DF2": {"on_each_member's_sign": {"agree": 2, "disagree": 0}, "on_each_pair's_order": {"agree": 1, "disagree": 0}, "mean_difference": 0.14, "mean_absolute_difference_as_percent_of_the_mean_size": 5.0, "mean_absolute_difference_in_changes_between_members_as_percent_of_their_mean_size": 4.1}, "r²SCAN+rVV10 against rev-vdW-DF2": {"on_each_member's_sign": {"agree": 2, "disagree": 0}, "on_each_pair's_order": {"agree": 1, "disagree": 0}, "mean_difference": 0.365, "mean_absolute_difference_as_percent_of_the_mean_size": 13.0, "mean_absolute_difference_in_changes_between_members_as_percent_of_their_mean_size": 0.7}}}]}